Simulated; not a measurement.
{"title": "A matched pair for the selective deposition of Ru: Ru(tmm)(CO)₃, with no inhibitor, on Ru(0001) and on SiO₂", "precursor": "Ru(tmm)(CO)₃ [tricarbonyl(trimethylenemethane)ruthenium]", "co-reactant": "H₂ [hydrogen]", "series": ["Selective deposition: Ru(tmm)(CO)₃ [tricarbonyl(trimethylenemethane)ruthenium], with no inhibitor, on two surfaces. The first is each member in turn, and the second is amorphous SiO₂ with 4.1 OH per nm²", "Selective deposition: each precursor, with no inhibitor, on two surfaces. The first is bare Ru(0001), and the second is amorphous SiO₂ with 4.1 OH per nm²", "Selective deposition: Ru(tmm)(CO)₃ [tricarbonyl(trimethylenemethane)ruthenium], with no inhibitor, on two surfaces. The first is bare Ru(0001), and the second is each member in turn"], "method": "Plane-wave PAW DFT, on periodic slabs. Learned potentials quenched any glass and proposed the poses and paths, and r²SCAN+rVV10 refined the lowest, so it gives the structures, bond lengths and charges. The other functionals' energies are single points on those structures, with hybrids only where the slab has a gap. A lower pose or path may exist, and only a few sorts of first reaction were searched.", "known_errors": "Such calculations failed our test of whether they predict a measured selectivity. A kinetic rule, which we fixed beforehand, turned their energies into a call of growth on one surface, on the other, or with no selectivity. It was right for 22 of 50 published cases (44%), where always saying “no selectivity” is right for 25. Of the 25 selective cases it got 6 and had 3 backwards, and it called 9 of the other 25 selective. Where all the functionals agreed it was right for 19 of 38. On 24 further cases it got 11, as does that same guess. This tests the slabs, the energies and that rule together, and says nothing of any one energy's accuracy. The simpler comparisons of rates that are given here weren't tested themselves, and neither they nor the methods' agreement should be read as a forecast of whether or where a film grows. Each surface is one small, ideal patch, which is taken to stay as it is. A rate is that of the most reactive site that was found, however scarce, so a face with few such sites can seem as reactive as one with many. Steps, grain boundaries, dirt, later reactions, the precursor's decomposition in the gas and the growth of nuclei are left out, so a ratio of first steps' rates isn't a film's selectivity. This method's transition states missed our check against measurements: r²SCAN+rVV10 put 18 of 19, mostly of small molecules on silicon and metals, lower against the gas than experiments do, and was off by 0.38 eV on average (76% of their mean size, or 3.7 decades in a rate at 250 °C), and rev-vdW-DF2 by 0.30 eV (59%). A second check judged r²SCAN+rVV10's mean errors by pass marks that we fixed beforehand. Its measurements are mostly of small molecules, and its desorptions mostly of weakly bound ones, near 200 K. The 55 free-energy barriers to desorption from metals were 22% off, mostly too high, which passes, but is no better than guessing one value for all (rev-vdW-DF2 was 30% off, mostly too low, and misses). Without Au and Ag r²SCAN+rVV10's error is 32%, which would miss. The 31 on bare oxides and graphite were 18% off, which passes (rev-vdW-DF2 was 29% off, and misses). The 20 prefactors of desorption were 1.5 decades off, mostly too high, which only just passes, but is no better than guessing one value for all. The 16 free-energy barriers to a first reaction on metals were 26% off, mostly too low, which misses (rev-vdW-DF2 was 26% off, mostly too low, and misses). The 14 free-energy barriers to a layer's decomposition on metals were 51% off, mostly too high, which misses, and is no better than guessing one value for all (rev-vdW-DF2 was 50% off, and misses). The worst was four times too high, in a perfect layer that left its fragments no free site, and 3 more layers gave no value. The 10 chances that a precursor reacts at a collision were 4.2 decades off, too high in 8, which misses, and is no better than guessing one value for all (rev-vdW-DF2 was 4.0 decades off, too high in 8, and misses). About half of those references are our estimates from the dose that saturates a face, whereas the calculation is for its best site. The 12 chances that H₂ or CH₄ reacts at a collision with a metal were 1.6 decades off, too high in 12, which passes (rev-vdW-DF2 was 1.0 decades off, too high in 10, and passes). The 43 full layers' densities were 27% off, which misses. On metals the outcome was right for 42 of 43 molecules that react on heating, and 18 of 27 that leave whole, which misses. Another 5 of its slowest cases hadn't ended. No rate was checked for a precursor of Mo, Ru or Hf, on a native oxide, or for any precursor on a layer. The SiO₂ slab isn't in its lowest form. The values here count from the slab as it was prepared, unless they say otherwise.", "definitions": "Energies are electronic ones, in eV, with no zero-point term. A binding energy, a top and a reaction energy count from the surface and the molecule apart, and are negative where they lie lower. A reaction's top is its highest saddle, or what stands in for one, and its products may lie higher still. Its barrier is that top above the whole molecule's bound state, as it's given. No barrier was searched between that state and the gas or a path's start, so the desorption barrier is taken as the binding's size. A reaction's values are those of the site where its path was followed, and its product may lie lower at another. A table of the fastest reaction's rates takes each method's own fastest at each temperature. A star marks what is bound to the surface, and ·H a molecule or ligand that has taken up a hydrogen.", "rates": {"about": "Rates are by transition-state theory, from each named method's energies on r²SCAN+rVV10's structures, with a value for each temperature. The spread is the range of the methods' logarithms. rev-vdW-DF2 and optB88-vdW are close kin, so their agreement shows little. Gases are ideal, with their translation, rigid rotation, symmetry number and spin. Calculated vibrations are r²SCAN+rVV10's harmonic ones, of the whole molecule and of the surface's light atoms that it engages. A small imaginary one counts as real, and any under 50 cm⁻¹ is raised to that. Estimated vibrations come from a rule of ours, which turns a gas's rigid motions into soft vibrations and is fitted to calculated ones, so their prefactors are only typical ones. On 919 calculated states, most of them outside that fit, it misses the free energy's thermal part by 12% on average (about 13-fold in a rate at 280 °C), and by far more with bulky ligands, so it's shifted to match a like calculated state where there is one. Where H₂ meets a precursor's fragment, the estimate for a top or an added product is instead the median of the like calculated ones, which misses those by 7% on average. Every site is taken to cover 0.2 nm², to match the calculated one, to ignore its neighbours and to trap each molecule that strikes it while it's empty. Desorption follows from that by detailed balance. “At once” marks a constant over kT/h, about 10¹³ s⁻¹, where this theory fails and no spread is given. A reaction's rate is how fast an unreacted site is converted for good, if that were its only reaction. A product can fall back until its by-product leaves, or until a further step uses it up, which is assumed to take a second. Only the time that a site spends unreacted is counted, so a rate can exceed that step's. An H atom that splits off an arriving molecule on a metal is assumed not to return. The rate includes the wait for a molecule, so it can't exceed the collisions, and methods that all reach that limit may still differ on the barrier. Tunnelling, other conformers and a weakly bound molecule's free gliding are left out, so the spread isn't the whole error. These are single steps on an ideal face, and not rates of growth.", "celsius": [150, 250, 350], "pressures_Pa": {"precursor": 10, "co-reactant": 100}}, "surfaces": {"Ru(0001)": {"is": "bare Ru(0001)", "work_function_eV": {"r²SCAN+rVV10": 5.15}}, "SiO₂": {"is": "amorphous SiO₂ with 4.1 OH per nm²", "note": "This is one patch of 1.5 nm² of one glass, whose sites differ from each other and from other patches'. It has strained small rings, and hollows about 5 Å deep.", "its_form_here": "These are the values of another form of the surface, 0.02 eV below the prepared one in r²SCAN+rVV10, to which it relaxed once a molecule was taken off.", "slab's_band_edges_from_the_vacuum_eV": {"r²SCAN+rVV10": {"highest_filled": -7.92, "lowest_empty": -1.73}, "HSE06-D3(BJ)": {"highest_filled": -8.86, "lowest_empty": -1.55}}}}, "precursor_on_the_clean_surfaces": {"Ru(0001)": {"doubts": ["Some of these results are doubtful; see the notes after them."], "whole_molecule": {"held_by": "10 bonds between its C and the face's Ru, 3 bonds between its Ru and the face's Ru and 1 bond between its O and the face's Ru", "shortest_distances_Å": {"its C to the face's Ru": 2.0, "its Ru to the face's Ru": 2.66, "its O to the face's Ru": 2.19}, "its_most_stretched_bond": "Ru–C, by 61%", "bader_charge_of_the_bound_molecule_e": -1.39, "binding_energy_eV": {"r²SCAN+rVV10": -4.17, "rev-vdW-DF2": -3.54, "optB88-vdW": -3.2, "spread": "0.97 eV (23%)"}, "vibrations": "calculated", "desorption": {"log10_prefactor_per_second_at_250_C": 18.9, "log10_rate_constant_per_second": {"r²SCAN+rVV10": [-32.3, -22.5, -15.8], "rev-vdW-DF2": [-24.7, -16.3, -10.7], "optB88-vdW": [-20.7, -13.1, -8.0], "spread": [11.6, 9.4, 7.8]}}}, "fastest_reaction_by_r²SCAN+rVV10_at_250_C": {"equation": "Ru(tmm)(CO)₃ → C₇H₅O₃Ru* + H*, by C–H scission", "doubts": ["Its top is the highest structure on the lowest way through all that DFT's search calculated, and may be no true saddle.", "Some of these results are doubtful; see the notes after them."], "sort": "scission of one of its C–H bonds", "lengths_at_its_top_Å": {"C–H, parting": 1.57}, "bader_charge_of_the_gas's_atoms_at_its_end_e": -1.74, "barrier_eV": {"r²SCAN+rVV10": 0.26, "rev-vdW-DF2": 0.26}, "top_eV": {"r²SCAN+rVV10": -3.91, "rev-vdW-DF2": -3.27, "optB88-vdW": -2.89, "spread": "1.02 eV (26%)"}, "reaction_energy_eV": {"r²SCAN+rVV10": -4.55, "rev-vdW-DF2": -3.88, "optB88-vdW": -3.49, "spread": "1.06 eV (23%)"}, "vibrations": "calculated", "log10_prefactor_per_second_at_250_C": 13.1, "notes_on_the_results": {"doubts": ["An approximate top stands in for its transition state, so its rate is rough."]}}, "log10_rate_of_the_fastest_reaction_per_site_per_second": {"r²SCAN+rVV10": [4.2, 4.2, 4.1], "rev-vdW-DF2": [4.2, 4.2, 4.1], "optB88-vdW": [4.2, 4.2, 4.1], "spread": [0.0, 0.0, 0.0]}, "other_reactions": [{"equation": "Ru(tmm)(CO)₃ → Ru(tmm)(CO)₂* + CO*", "doubts": ["Some of these results are doubtful; see the notes after them."], "r²SCAN+rVV10": {"top_eV": -3.94, "reaction_energy_eV": -4.26}, "notes_on_the_results": {"doubts": ["At 250 °C its product mostly falls back.", "Its top has no imaginary vibration among the atoms that were moved, so it's very flat, or needs more of the face to move.", "Its reaction energy is that of a lower form of the product, to which no way was calculated."]}}], "notes_on_the_results": {"doubts": ["The bound molecule has a bond far longer than in the gas (Ru–C, by 61%), so it's only loosely called whole. Its binding, and the barriers that count from it, are those of a molecule that has already opened or partly come apart."]}}, "SiO₂": {"cell": "1.45 nm², 101 atoms before the gas, 1×1 k-points and 540 eV", "whole_molecule": {"held_by": "1 hydrogen bond between its O and the face's H", "shortest_distances_Å": {"its O to the face's H": 2.04}, "bader_charge_of_the_bound_molecule_e": 0.04, "binding_energy_eV": {"rev-vdW-DF2": -0.73, "optB88-vdW": -1.06, "HSE06-D3(BJ)": -0.93, "ωB97M-V": -0.89}, "vibrations": "calculated", "desorption": {"log10_prefactor_per_second_at_250_C": 17.6, "log10_rate_constant_per_second": {"r²SCAN+rVV10": [8.8, 10.5, 11.6], "rev-vdW-DF2": [10.3, 11.7, 12.7], "optB88-vdW": [6.3, 8.5, 9.9], "HSE06-D3(BJ)": [7.9, 9.8, 11.0], "ωB97M-V": [8.4, 10.2, 11.4], "spread": [4.0, 3.2, 2.8]}}}, "fastest_reaction_by_r²SCAN+rVV10_at_250_C": {"equation": "O–H* + Ru(tmm)(CO)₃ → O–Ru(CO)₃(tmm·H)*", "doubts": ["Some of these results are doubtful; see the notes after them."], "sort": "addition of the face's O–H to its tmm ligand and its Ru", "lengths_at_its_top_Å": {"O–H, parting": 1.51, "H–C, forming": 1.3, "Ru–O, forming": 3.41}, "bader_charge_of_the_gas's_atoms_at_its_end_e": 0.73, "barrier_eV": {"r²SCAN+rVV10": 1.03, "rev-vdW-DF2": 0.96, "optB88-vdW": 0.96, "HSE06-D3(BJ)": 1.05, "ωB97M-V": 1.02, "spread": "0.09 eV (9%)"}, "top_eV": {"r²SCAN+rVV10": 0.17, "rev-vdW-DF2": 0.24, "optB88-vdW": -0.1, "HSE06-D3(BJ)": 0.12, "ωB97M-V": 0.13, "spread": "0.34 eV (200%)"}, "reaction_energy_eV": {"r²SCAN+rVV10": -1.23, "rev-vdW-DF2": -1.05, "optB88-vdW": -1.39, "HSE06-D3(BJ)": -1.19, "ωB97M-V": -1.33, "spread": "0.34 eV (28%)"}, "vibrations": "calculated", "log10_prefactor_per_second_at_250_C": 12.0, "notes_on_the_results": {"doubts": ["By r²SCAN+rVV10 at 250 °C its product mostly falls back, so its rate rests on the assumed further step, and would be higher if that is quicker.", "Its reaction energy is that of a lower form of the product, to which no way was calculated."]}}, "log10_rate_of_the_fastest_reaction_per_site_per_second": {"r²SCAN+rVV10": [-3.4, -3.8, -5.5], "rev-vdW-DF2": [-4.3, -5.5, -6.9], "optB88-vdW": [-0.3, -2.2, -4.2], "HSE06-D3(BJ)": [-2.8, -4.1, -5.8], "ωB97M-V": [-3.0, -3.0]}, "other_reactions": [{"equation": "Ru(tmm)(CO)₃ → Ru(tmm)(CO)₂* + CO", "doubts": ["Some of these results are doubtful; see the notes after them."], "r²SCAN+rVV10": {"top_eV": 1.03, "reaction_energy_with_the_by_product_in_the_gas_eV": 0.93}, "notes_on_the_results": {"doubts": ["Its saddle is very loose, or another motion's."]}}]}}, "co_reactant_on_the_clean_surface": {"Ru(0001)": {"doubts": ["Some of these results are doubtful; see the notes after them."], "whole_molecule": {"held_by": "2 bonds between its H and the face's Ru", "shortest_distances_Å": {"its H to the face's Ru": 1.7}, "its_most_stretched_bond": "H–H, by 28%", "bader_charge_of_the_bound_molecule_e": -0.07, "binding_energy_eV": {"r²SCAN+rVV10": -0.68, "rev-vdW-DF2": -0.51, "optB88-vdW": -0.43, "spread": "0.25 eV (37%)"}, "vibrations": "calculated", "desorption": {"log10_prefactor_per_second_at_250_C": 14.7, "log10_rate_constant_per_second": {"r²SCAN+rVV10": [7.1, 8.5, 9.5], "rev-vdW-DF2": [9.1, 10.2, 10.9], "optB88-vdW": [10.1, 11.0, 11.6], "spread": [3.0, 2.5, 2.1]}}}, "fastest_reaction_by_r²SCAN+rVV10_at_250_C": {"equation": "H₂ → H* + H*", "doubts": ["Some of these results are doubtful; see the notes after them."], "sort": "scission of its H–H bond", "lengths_at_its_top_Å": {"H–H, parting": 1.17}, "bader_charge_of_the_gas's_atoms_at_its_end_e": -0.56, "barrier_eV": {"r²SCAN+rVV10": 0.02, "rev-vdW-DF2": 0.03, "optB88-vdW": 0.04, "spread": "0.02 eV"}, "top_eV": {"r²SCAN+rVV10": -0.66, "rev-vdW-DF2": -0.48, "optB88-vdW": -0.38, "spread": "0.28 eV (42%)"}, "reaction_energy_eV": {"r²SCAN+rVV10": -1.38, "rev-vdW-DF2": -1.17, "optB88-vdW": -1.04, "spread": "0.34 eV (25%)"}, "vibrations": "calculated", "notes_on_the_results": {"doubts": ["By r²SCAN+rVV10 at 250 °C its H could return within a second, so its rate holds only if that H is carried off."]}}, "log10_rate_of_the_fastest_reaction_per_site_per_second": {"r²SCAN+rVV10": [6.3, 6.2, 6.2], "rev-vdW-DF2": [6.3, 6.2, 6.2], "optB88-vdW": [6.3, 6.2, 6.2], "spread": [0.0, 0.0, 0.0]}, "notes_on_the_results": {"doubts": ["The bound molecule has a bond far longer than in the gas (H–H, by 28%), so it's only loosely called whole."]}}}, "comparison": {"about": "These are calculated steps on ideal slabs, and no forecast of whether or where a film grows, even where the methods agree. A rule that we built on such steps called 22 of 50 published cases of selective deposition rightly (44%), where always saying “no selectivity” gets 25. What follows comes from the same states as the rates above. The precursor's uptake is how often an empty site gains it for at least a second. Where the bound molecule stays that long, every collision is assumed to count, less any that a calculated saddle before that state turns back. Otherwise it's the collisions times the chance of its likeliest reaction that leaves its central atom there. It has a range where a product can fall back or carry that atom off, or where the whole molecule, if it ignored its neighbours, would fill most sites but leaves within a second, as the further step that uses that state up takes a second or no time. Where r²SCAN+rVV10 has a by-product leave within that second, its calculated exit is the further step, and gives no range.", "log10_of_the_precursor's_uptake_on_Ru(0001)_over_that_on_SiO₂": {"r²SCAN+rVV10": [7.6, 8.0, "7.0 to 9.6"], "rev-vdW-DF2": [8.5, "7.9 to 9.6", "7.5 to 11.0"], "optB88-vdW": [4.5, "4.7 to 6.4", "4.8 to 8.3"], "spread": [4.0, 3.3, 2.7]}, "at_250_C": "By r²SCAN+rVV10, on Ru(0001) the precursor binds by 4.2 eV and stays, and is assumed to be taken up at every collision, which is an upper limit, as any barrier on its way in is left out. On Ru(0001) its bound state already has a bond far longer than in the gas, and so is partly reacted. On SiO₂ the precursor is taken up by reacting (O–H* + Ru(tmm)(CO)₃ → O–Ru(CO)₃(tmm·H)*), at about 10^-4 s⁻¹. Its calculated uptake is at least tenfold faster on Ru(0001) by all 3 methods."}}